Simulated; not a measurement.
{"formula": "Sr2Ag2USe5", "space_group": "C2/m", "property": "Bader charges", "method": {"name": "r²SCAN+rVV10, with Bader's analysis of the density", "program": "our DFT code", "known_error": "In our tests on over 100 crystals, our DFT code's and VASP's mean charges of an element differed by 0.01 e in the median, and by about 0.3 e at most, in perchlorates, where our DFT code's match a calculation with all the electrons."}, "notes": ["Sites are numbered by element in the order of the structure's list, and are given only where an element's atoms differ by 0.05 e or more.", "A Bader charge is not an oxidation state: in a salt it's usually smaller, and in an alloy it also counts how the atoms share the space.", "Our own script averages the atoms' charges, and gives any maximum of the density on a bond between two like atoms of a non-metal or metalloid to those atoms.", "The values leave out spin–orbit coupling.", "The remaining notes are on the crystal's structure and ground state.", "A partly filled 5f shell has several states in r²SCAN, and a calculation can end in one that is up to 0.1 eV per atom above the lowest, with another gap and another ranking of the magnetic orders.", "The ground state's moments on uranium are the spins alone, without the orbital moments that spin–orbit coupling brings. The real moments on uranium, and their order, may be quite different, or they may vanish.", "r²SCAN puts the filled 5f levels of uranium too high and the empty ones too low, so the real gap may be much wider than r²SCAN's.", "With spin–orbit coupling a gap in r²SCAN+rVV10 is usually too narrow, so it needn't be nearer the real one than the gap without.", "r²SCAN+rVV10 can choose the wrong magnetic order, or give one to a crystal that really has none."], "caution": "The crystal's structure or ground state is in some doubt; see the notes after the results.", "structure": {"cell": {"a": 14.037, "b": 4.216, "c": 10.279, "beta": 120.4}, "sites": [["Ag", "4i", 0.4145, 0, 0.6752], ["Sr", "4i", 0.1602, 0, 0.7281], ["U", "2a", 0, 0, 0], ["Se", "2d", 0, 0.5, 0.5], ["Se", "4i", 0.1826, 0, 0.2927], ["Se", "4i", 0.3851, 0, 0.062]], "relaxed_in": "r²SCAN+rVV10", "starting_structure": "a calculated one, made by putting other elements into a structure from the Materials Project or the Crystallography Open Database and relaxing it with the learned potential PET-OMat"}, "values": {"mean_charges_e": {"Ag": 0.26, "Sr": 1.53, "U": 1.94, "Se": -1.1}, "charges_of_unlike_sites_e": {"Se1": -1.19, "Se2": -0.99, "Se3": -1.17}, "mean_basin_volumes_Å3": {"Ag": 21.4, "Sr": 19.6, "U": 20.7, "Se": 31.9}}, "ground_state": {"method": "r²SCAN+rVV10", "program": "our DFT code", "energy_above_hull_meV_per_atom": 8, "magnetic_order": "antiferromagnetic", "kind_of_order_is_decided_in_this_method": false}, "notes_on_the_results": {"notes": ["The remaining notes are on the crystal's structure and ground state.", "The magnetic order is undecided, since the lowest states are too close to rank with confidence.", "The gap depends on the order: in r²SCAN+rVV10 and on the same k-points, another state, with a net moment of 2.0 μB per formula unit, has a gap that is 0.06 eV narrower.", "The ground state's band edges weren't searched for again with spin–orbit coupling, so its gap with that may be too wide."]}, "run_times": {"this_property": ["Our DFT code, r²SCAN+rVV10 single point with Bader charges (20 atoms, 80 k-points, spin-polarised): 3.3 min on 16 vCPUs (Intel Xeon)."]}}